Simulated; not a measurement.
{"formula": "CeNi2P2", "space_group": "I4/mmm", "property": "magnetic ordering temperature, exchange couplings and magnons", "method": {"name": "r²SCAN linear response, with a classical Monte Carlo", "program": "The DFT code and UppASD 6.0.2"}, "notes": ["The spins are turned slightly, with all the electrons free to relax, and the energy is mapped on E = −Σ J e·e over pairs of unit vectors, so a positive J favours parallel spins.", "The response is on a k-mesh of 729 points, with 112 empty bands and a smearing of 0.1 eV.", "The Curie–Weiss temperature is much rougher than an ordering temperature, and can have the wrong sign where couplings compete.", "The remaining notes are on the crystal's structure and ground state.", "A real form can lie above another if it is made at high pressure or temperature. DFT can also misrank two forms, as r²SCAN puts rutile above anatase, and hcp Co above bcc.", "r²SCAN leaves the 4f electron of trivalent Ce at the Fermi level, which can make an insulator a metal. A partly filled 4f shell has several states in r²SCAN, and a calculation can end in one that is up to 0.1 eV per atom above the lowest.", "r²SCAN can give a metal moments that are too large, or that the real one lacks, and can choose the wrong order."], "caution": "Some of these results are doubtful; see the notes after them.", "values": {"neel_temperature_K": null}, "structure": {"cell": {"a": 3.906, "c": 9.677}, "sites": [["Ce", "2a", 0, 0, 0], ["Ni", "4d", 0, 0.5, 0.25], ["P", "4e", 0, 0, 0.37]], "relaxed_in": "r²SCAN", "starting_structure": "a calculated one from the Materials Project"}, "ground_state": {"method": "r²SCAN", "program": "dft", "energy_above_hull_meV_per_atom": 35, "magnetic_order": "antiferromagnetic"}, "notes_on_the_results": {"notes": ["Because of the f moments of Ce, none of the figures below is given as a value.", "In this calculation it is a metal. Its spins are Ce 0.78 μB, with what they induce around them. Spin–orbit coupling is left out, and the functional describes the f moments of Ce badly, so what follows may be far from the truth.", "The chief couplings in meV, each with the first atom's number of such neighbours and how their spins lie: Ce–Ce −1.35 (4 at 3.91 Å, opposed), −0.64 (2 at 5.52 Å, parallel), −0.02 (2 at 5.52 Å, parallel), −0.17 (8 at 5.57 Å, half opposed), −0.72 (4 at 7.81 Å, parallel), −0.08 (16 at 7.85 Å, half opposed), +0.73 (8 at 9.60 Å, half opposed). They are chosen by strength, number and nearness, and the strongest left out is Ce–Ce +0.33 (8 at 12.35 Å, parallel).", "All of one atom's couplings add up to: Ce +1.27 meV. In such a sum each counts as positive where it favours this order. The model fades them out between 7 and 14 Å, and each sum is of the faded ones, though the chief couplings are given whole. Pairs that the crystal's symmetry relates have different couplings in this order, which no Heisenberg model on a rigid lattice would give. The couplings are therefore averaged, and then add up to: Ce +1.13 meV. In the model, parallel spins lie 4.9 meV per spin above this order, with the structure held.", "Cooled in UppASD, the model ends in a spiral or canted state, 3.3 meV per spin below this order. That gain is 85.4% of the cooled state's energy. In that state the Ce–Ce pairs at 7.81 Å that are parallel in this order have a mean cosine of −0.50, and the Ce–Ce pairs at 9.60 Å that are opposed in this order have a mean cosine of +1.00. That is for the averaged couplings. With those that were calculated, a small turn lowers this order's energy markedly, so a canted state or another order may lie lower.", "In a classical Monte Carlo (UppASD) the cooled state orders at 22 K, against 30 K in mean field. That state isn't the collinear order that was calculated. Couplings from small turns may not hold so far from the calculated order, so they suggest only that turning some spins would lower it. Moments this small change their size as they turn, which the model leaves out, so the temperatures may be wrong by a factor of two or more. The Curie–Weiss temperature is −33 K.", "The remaining notes are on the crystal's structure and ground state.", "The crystal lies 35 meV per atom above another structure of this formula, one built by analogy with a form of ThNi₂P₂, in space group Pnma."]}, "run_times": {"this_property": ["r²SCAN single point (10 atoms, 90 k-points, spin-polarised, light settings): 22 s on 4 vCPUs (AMD EPYC).", "r²SCAN single point with exchange couplings (10 atoms, 9×9×9 k-mesh, spin-polarised): 23 min on 16 vCPUs (AMD EPYC).", "UppASD, classical Heisenberg Monte Carlo temperature scan with the model's ground state (2 spins and 142 couplings per cell, supercells of some thousands of spins): 45 s on 16 vCPUs (Intel Xeon).", "Together these used 6.3 vCPU-hours."]}}